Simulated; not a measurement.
{"formula": "TlP2IO8", "space_group": "C2/m", "property": "Bader charges", "method": {"name": "r²SCAN, with Bader's analysis of the density", "program": "our DFT code", "known_error": "In our tests on over 100 crystals, our DFT code's and VASP's mean charges of an element differed by 0.01 e in the median, and by about 0.3 e at most, in perchlorates, where our DFT code's match a calculation with all the electrons."}, "notes": ["Sites are numbered by element in the order of the structure's list, and are given only where an element's atoms differ by 0.05 e or more.", "A Bader charge is not an oxidation state: in a salt it's usually smaller, and in an alloy it also counts how the atoms share the space.", "Our own script averages the atoms' charges, and gives any maximum of the density on a bond between two like atoms of a non-metal or metalloid to those atoms.", "The values leave out spin–orbit coupling.", "The remaining notes are on the crystal's structure and ground state.", "The gap in r²SCAN is typically 20 to 30% too narrow, by our tests.", "With spin–orbit coupling a gap in r²SCAN is usually too narrow, so it needn't be nearer the real one than the gap without."], "structure": {"cell": {"a": 8.256, "b": 5.337, "c": 8.535, "beta": 95.27}, "sites": [["Tl", "2a", 0, 0, 0], ["P", "4i", 0.3735, 0, 0.6998], ["I", "2c", 0, 0, 0.5], ["O", "4i", 0.2486, 0, 0.55], ["O", "4i", 0.308, 0, 0.8552], ["O", "8j", 0.0156, 0.2643, 0.3201]], "relaxed_in": "r²SCAN", "starting_structure": "a calculated one from the Alexandria database"}, "values": {"mean_charges_e": {"Tl": 0.9, "P": 3.84, "I": 2.82, "O": -1.43}, "charges_of_unlike_sites_e": {"O1": -1.41, "O2": -1.51, "O3": -1.39}, "mean_basin_volumes_Å3": {"Tl": 31.6, "P": 3.0, "I": 12.6, "O": 16.3}}, "ground_state": {"method": "r²SCAN", "program": "our DFT code", "energy_above_hull_meV_per_atom": 102, "magnetic_order": "none"}, "notes_on_the_results": {"notes": ["The basins leave out 4% of the cell, where the density is under 0.001 electrons per bohr³."]}, "run_times": {"this_property": ["Our DFT code, r²SCAN single point with Bader charges (12 atoms, 243 k-points): 11 s on 4 vCPUs (AMD EPYC)."]}}